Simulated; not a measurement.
{"formula": "HfZrRuRh", "space_group": "F-43m", "property": "optical response and colour of a metal", "method": {"name": "r²SCAN", "program": "dft", "known_error": "In our tests on 21 metals, its reflectance near 633 nm missed the measured one by 4 percentage points in the median, but by 19 to 28 in copper, TiN and AuAl₂, and in an earlier test by 38 in VN."}, "notes": ["The spectrum is that of independent particles, without local fields or spin–orbit coupling. The free electrons' damping isn't calculated, but taken as 0.1 eV. The transitions between bands are smeared by 0.1 eV, and their lifetimes, which would smooth peaks and dips, are left out.", "A reflectance is a flat surface's at normal incidence, and the colour is that of its mirror reflection in daylight. They and ε are means over polarisations. The film is free-standing and has that mean ε, and the sunlight is AM1.5G. The sphere is far smaller than the wavelength, and a value for a range is a mean over photon energy. The dip is the lowest clear local minimum from 390 to 750 nm, and its place is only rough.", "The lowest plasmon is taken as the first energy at which ε₁ rises through zero with an ε₂ under 2, or under 5 if that zero is sharp. The strongest peak of energy loss can lie far higher. Over 8 eV ε₁ often grazes zero, so the plasmon can be many eV wide, and another zero could have counted. Its energy hasn't been tested against measurement."], "values": {"unscreened_plasma_energy_of_free_electrons_eV": 5.25, "lowest_plasmon_eV": 12.07, "interband_onset_eV": null, "reflectance_percent": {"450 nm": 39, "550 nm": 41, "633 nm": 48, "650 nm": 49}, "permittivity_at_633_nm": {"ε1": -0.12, "ε2": 14}, "dip_in_reflectance": {"wavelength_nm": 460, "reflectance_percent": 39}, "interband_ε2": {"0.5 eV": 70, "0.75 eV": 35, "1 eV": 20, "1.25 eV": 17, "1.5 eV": 19, "2 eV": 13, "3 eV": 14, "5 eV": 15}, "plasmonic_quality_−ε1/ε2_at_633_nm": 0.01, "colour_CIELAB": {"L*": 71, "a*": 4, "b*": 3, "C*": 5}, "sunlight_absorbed_by_an_opaque_piece_percent": 43, "daylight_through_a_10_nm_film_percent": 34, "absorption_of_a_small_sphere_in_water_um2_per_um3": {"400 to 700 nm": 14, "700 to 1350 nm": 6.8}, "mean_interband_ε2_from_800_to_2500_nm": 28}, "structure": {"cell": {"a": 6.51}, "sites": [["Hf", "4a", 0, 0, 0], ["Zr", "4b", 0.5, 0.5, 0.5], ["Ru", "4c", 0.25, 0.25, 0.25], ["Rh", "4d", 0.75, 0.75, 0.75]], "relaxed_in": "r²SCAN", "starting_structure": "a calculated one from the Open Quantum Materials Database"}, "ground_state": {"method": "r²SCAN", "program": "dft", "energy_above_hull_meV_per_atom": 74, "magnetic_order": "none"}, "notes_on_the_results": {"notes": ["The mean ε₁ first rises through zero at 1.97 eV, but with an ε₂ of 14 that is too damped to count as a plasmon. The lowest zero that is sharp, or has little loss, is the plasmon at 12.07 eV.", "Up to 8 eV, the mean ε₂ of the transitions between bands has local peaks of 23 at 4.0 eV and 13 at 6.2 eV. It is already over 1 at 0.3 eV, the lowest energy that is looked at, so no onset is given. A clear window, in which it stays under 1 just above the plasmon, is looked for only where the plasmon lies under 5 eV.", "Between 0.5 and 5 eV, a small sphere of it in water absorbs with its most prominent peak at 2.16 eV, where its cross-section for each volume is 15 μm² per μm³ and ε is 2.2 + 12i. By 5 eV that cross-section has risen further, to 35. The sphere's plasmon needs ε₁ near −3.5 and a small ε₂."]}, "run_times": {"this_property": ["r²SCAN single point with independent-particle optics (4 atoms, 1,024 k-points, 79 bands, k·p interpolation between the k-points): 34 s on 4 vCPUs (AMD EPYC)."]}}